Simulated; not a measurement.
{"formula": "FeP4O12", "space_group": "P-1", "property": "band gap", "method": {"name": "HSE06, without phonons or spin–orbit coupling", "program": "dft", "known_error": "In our tests on 44 magnetic insulators of 3d metals, HSE06 missed the measured gap, mostly an edge of absorption, by 0.7 eV on average, and was usually too wide."}, "notes": ["Coordinates of k are in the reciprocal axes of the conventional cell.", "The remaining notes are on the crystal's structure and ground state.", "r²SCAN+U can choose the wrong magnetic order, or give one to a crystal that really has none."], "values": {"band_gap_eV": 2.05, "gap_type": "direct", "valence_top_at": "zone-boundary point k = (0.5, 0.5, 0)", "conduction_bottom_at": "zone-boundary point k = (0.5, 0.5, 0)", "least_direct_gap_eV": 2.05, "sizes_of_the_largest_moments_within_atomic_spheres_μB": {"Fe": 4.13, "O": 0.35}}, "structure": {"cell": {"a": 5.013, "b": 9.378, "c": 10.524, "alpha": 72.22, "beta": 86.03, "gamma": 84.28}, "sites": [["Fe", "1a", 0, 0, 0], ["Fe", "1g", 0, 0.5, 0.5], ["P", "2i", 0.1507, 0.2652, 0.1065], ["P", "2i", 0.2571, 0.626, 0.7155], ["P", "2i", 0.4686, 0.728, 0.4493], ["P", "2i", 0.4709, 0.9779, 0.1992], ["O", "2i", 0.0623, 0.2064, 0.0007], ["O", "2i", 0.0766, 0.5313, 0.6749], ["O", "2i", 0.0997, 0.7311, 0.7918], ["O", "2i", 0.234, 0.0239, 0.8304], ["O", "2i", 0.2352, 0.3087, 0.5442], ["O", "2i", 0.2762, 0.4115, 0.0581], ["O", "2i", 0.3077, 0.6205, 0.4144], ["O", "2i", 0.3102, 0.9199, 0.1141], ["O", "2i", 0.3499, 0.7565, 0.585], ["O", "2i", 0.3532, 0.1418, 0.2009], ["O", "2i", 0.412, 0.8936, 0.3529], ["O", "2i", 0.4973, 0.5362, 0.7876]], "relaxed_in": "r²SCAN+U (U = 2.5 eV on Fe)", "starting_structure": "a calculated one from the Materials Project"}, "ground_state": {"method": "r²SCAN+U", "program": "dft", "energy_above_hull_meV_per_atom": 87, "band_gap_eV": 1.11, "magnetic_order": "ferrimagnetic"}, "notes_on_the_results": {"notes": ["Both edges belong to the minority spin.", "The remaining notes are on the crystal's structure and ground state.", "The crystal's relaxation began in space group C2/m with 34 atoms in the primitive cell, and didn't keep that symmetry."]}, "run_times": {"this_property": ["HSE06 single point with band energies (34 atoms, 16 k-points, bands at 6 k-points, spin-polarised): 46 s on 16 vCPUs (AMD EPYC)."]}}